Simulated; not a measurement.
{"formula": "Ba2In3Ga4Ge", "space_group": "P-4m2", "property": "electric field gradients and quadrupole couplings", "method": {"name": "r²SCAN", "program": "dft", "known_error": "In our tests on 74 crystals, 83 quadrupole couplings of various elements lay typically 10% from the measured ones, and within 25% four times in five, though small ones can be far off."}, "notes": ["The gradients are for atoms at rest. Vzz is the tensor's principal value of largest size. A coupling is the size of eQVzz/h, for the isotope's tabulated quadrupole moment Q (Stone, IAEA, INDC(NDS)-0833, 2021). A site's number counts its element's sites in the structure's order.", "Spin–orbit coupling is left out, which can move the gradients at and beside In. In our tests it moved some heavy elements' by next to nothing, and Bi's in Bi₂Se₃ by over half."], "caution": "Some of these results are doubtful; see the notes after them.", "structure": {"cell": {"a": 4.816, "c": 11.041}, "sites": [["Ba", "2g", 0, 0.5, 0.2484], ["In", "1a", 0, 0, 0], ["In", "2g", 0, 0.5, 0.6291], ["Ga", "1c", 0.5, 0.5, 0.5], ["Ga", "1d", 0, 0, 0.5], ["Ga", "2g", 0, 0.5, 0.8761], ["Ge", "1b", 0.5, 0.5, 0]], "relaxed_in": "r²SCAN", "starting_structure": "a calculated one from the Alexandria database"}, "values": {"sites": {"Ba": {"Vzz_1e21_V_per_m2": 2.0, "asymmetry": 0.39, "isotope": "137Ba", "quadrupole_coupling_size_MHz": 11.4, "highest_NQR_line_MHz": 5.85}, "In1": {"Vzz_1e21_V_per_m2": -8.56, "asymmetry": 0.0, "isotope": "115In", "quadrupole_coupling_size_MHz": 160, "highest_NQR_line_MHz": 26.6}, "In2": {"Vzz_1e21_V_per_m2": -1.0, "asymmetry": 0.15, "isotope": "115In", "quadrupole_coupling_size_MHz": 18.7, "highest_NQR_line_MHz": 3.12}, "Ga1": {"Vzz_1e21_V_per_m2": -5.81, "asymmetry": 0.0, "Vzz_axis": "along c", "isotope": "69Ga", "quadrupole_coupling_size_MHz": 24.0, "highest_NQR_line_MHz": 12.0}, "Ga2": {"Vzz_1e21_V_per_m2": -6.31, "asymmetry": 0.0, "Vzz_axis": "along c", "isotope": "69Ga", "quadrupole_coupling_size_MHz": 26.1, "highest_NQR_line_MHz": 13.0}, "Ga3": {"Vzz_1e21_V_per_m2": 4.48, "asymmetry": 0.07, "Vzz_axis": "at right angles to c", "isotope": "69Ga", "quadrupole_coupling_size_MHz": 18.5, "highest_NQR_line_MHz": 9.26}, "Ge": {"Vzz_1e21_V_per_m2": -10.8, "asymmetry": 0.0, "isotope": "73Ge", "quadrupole_coupling_size_MHz": 51.2, "highest_NQR_line_MHz": 8.53}}}, "ground_state": {"method": "r²SCAN", "program": "dft", "energy_above_hull_meV_per_atom": 55, "magnetic_order": "none"}, "notes_on_the_results": {"notes": ["By Löwdin's projections, Ga1's p orbital along the axis of Vzz holds 0.77 electrons, and the two across it 0.62 each on average; Ga2's p orbital along the axis of Vzz holds 0.77 electrons, and the two across it 0.62 each on average; Ga3's p orbital along the axis of Vzz holds 0.64 electrons, and the two across it 0.76 each on average. These counts move charge from anions to cations, so they compare only between sites with like neighbours, and to about 0.03 electron. In our tests an imbalance of under 0.2 electron followed the gradient poorly.", "At Ba, In1, In2 and Ge, a coarser mesh of k-points may change the gradient by up to a quarter, or by 0.04 × 10²¹ V/m² where it is small."]}, "run_times": {"this_property": ["r²SCAN single point with electric field gradients, 2 runs (10 atoms): 17 s (726 k-points) and 31 s (1,568 k-points) on 16 vCPUs (AMD EPYC).", "r²SCAN single point (10 atoms, 384 k-points): 39 s on 4 vCPUs (AMD EPYC).", "Together these used 15 vCPU-minutes."]}}